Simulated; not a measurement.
{"step": "cyclo[C(CHCH2)CHCHCHCH]* → cyclo[C(CHCH)CHCHCHCH]* + H*", "face": "Rh(211)", "about": "Part of a network of reactions for the thermal atomic layer deposition of Rh on itself. The slab was cut from the crystal at rev-vdW-DF2's lattice (a = 3.811 Å), and is 8.4 Å thick, with its lowest 50% of atoms held. It has (111) terraces three atoms wide, between (100) steps. In rev-vdW-DF2's tests of this slab with Cl, CO and an adatom, a finer k-mesh than the energies' moved an energy of adsorption by up to 0.02 eV (1.3%), a wider cell (where the site was the same) by 0.006 eV (0.4%), and more held layers by 0.03 eV (1.7%), where the percentages are of those energies' mean size. The clean slab has no moment in rev-vdW-DF2, but r²SCAN+rVV10 has a magnetic state that is 2 meV an atom lower, which isn't used.", "method": "Plane-wave PAW DFT in our DFT code. rev-vdW-DF2 made the structures and vibrations, from starts that learned potentials proposed, and r²SCAN+rVV10, optB88-vdW and RPBE are single points on those structures. optB88-vdW is close kin to rev-vdW-DF2, so their agreement shows little, and RPBE has no dispersion, so it binds large fragments too weakly. A star marks what is adsorbed. Each fragment is alone in its cell on a clean face, where a film that grows is crowded and rough. Energies are electronic, with no zero-point energy unless they say so. The slab is Rh72, with its lowest 36 atoms held, in a cell of 1.07 nm² by 25 Å, with a dipole correction. Its k-mesh is 2×2 shifted for structures and 3×3 for energies, which are extrapolated from a Gaussian smearing of 0.2 eV. Each energy had a search for lower electronic states. rev-vdW-DF2's also tested for a magnet, and the other methods have spin only where it found one. Wavenumbers are with the slab held still, so by the reduced mass the stretch of a bond to one of its atoms is too low, by up to about half where that atom is much the lighter. Reactants and products are each at their lowest found, and apart, from runs that aren't among those timed here. Atoms count as bonded within 1.22 times the sum of their covalent radii plus 0.1 Å, and hollows of different stacking aren't told apart.", "search": "The learned potential PET-MAD began 18 scans and 40 guesses with the bonds half made, and refined the lowest, which it also tried at 24 other places. Another learned potential climbed from 32 copies of the lowest tops. DFT tried 4 of the lowest paths, and a lower one may exist. Moves between sites and conformers are taken to be faster than the step. One calculator jumped between all these structures, which is the likely cause of any warning on its trajectory's energy.", "known_errors": ["Against 15 barriers of small molecules on Ru, Rh, Ir and NiAl, derived from measurements (three are those of functionals that match molecular beams, one of them RPBE), the mean absolute error was 0.41 eV (46% of the mean size) in rev-vdW-DF2, 0.50 (55%) in r²SCAN+rVV10, 0.35 (39%) in optB88-vdW and 0.16 (18%) in RPBE. On average rev-vdW-DF2 put the 7 from the gas 0.56 eV (77%) too low, the 5 splittings on the surface 0.29 eV (31%) too low and the 3 recombinations 0.28 eV (22%) too high. In rev-vdW-DF2, 29 differences between them of over 0.2 eV (0.87 on average) were 58% off, and 86% had the right sign. So rev-vdW-DF2 missed our pass mark (0.2 eV and 25%, with differences under 50% off and 85% right in sign). RPBE met it. Trends between faces are barely tested. No measured case had a halogen, a precursor or a large ligand, or was on Mo or a silicide.", "A random 162 steps were searched again on PET-MAD alone, about three times as hard and from another seed. In rev-vdW-DF2 its top was over 0.1 eV lower (about 14% of a typical barrier) in 24, and that much higher in 11. Only 10 of the lower ones were converged saddles that lead to the products, and those were at most 0.5 eV lower.", "As a test of the program alone, VASP made r²SCAN+rVV10 single points on the same structures for 1099 steps of smaller fragments without spin. Its barriers differed from our DFT code's by a mean 0.004 eV (0.6% of their mean size), and by at most 0.03."], "outcome": "The top is a saddle that was converged on DFT's forces, with a negative curvature along its mode. DFT relaxations from its two sides gave the structures before and after it. Those could stop at 0.05 eV/Å, so either may be a shelf and no true minimum.", "top_above_the_reactants_eV": {"rev-vdW-DF2": 0.75, "r²SCAN+rVV10": 0.74, "optB88-vdW": 0.85, "RPBE": 0.96, "range": "0.22 eV, 27% of their mean size (0.11 eV without RPBE)"}, "reaction_energy_eV": {"rev-vdW-DF2": 0.24, "r²SCAN+rVV10": 0.16, "optB88-vdW": 0.36, "RPBE": 0.54, "range": "0.38 eV, 117% of their mean size (0.20 eV without RPBE)", "signs": "agree"}, "rates": {"about": "By transition-state theory, at kT/h over the highest in free energy of the top and the two sides, with no tunnelling, diffusion or count of equivalent paths. Where two fragments meet, a constant is per site, and is to be multiplied by both coverages. The adsorbate's atoms vibrate harmonically on a rigid slab, with imaginary modes and those under 50 cm⁻¹ raised to that, which understates the entropy of what is loosely bound.", "°C": [200, 300, 400], "forward": {"rev-vdW-DF2_zero_point_change_to_the_top_eV": -0.17, "rev-vdW-DF2_prefactor_over_the_top_at_300_°C_per_s": "3.6e+12", "log10_rate_constant_per_s": {"rev-vdW-DF2": [6.3, 7.5, 8.3], "r²SCAN+rVV10": [6.3, 7.5, 8.3], "optB88-vdW": [5.2, 6.5, 7.5], "RPBE": [4.0, 5.5, 6.6], "range": [2.3, 2.0, 1.7], "range_without_RPBE": [1.1, 1.0, 0.8]}}, "backward": {"rev-vdW-DF2_zero_point_change_to_the_top_eV": -0.01, "rev-vdW-DF2_prefactor_over_the_top_at_300_°C_per_s": "9.7e+12", "log10_rate_constant_per_s": {"rev-vdW-DF2": [7.7, 8.6, 9.3], "r²SCAN+rVV10": [6.8, 7.9, 8.7], "optB88-vdW": [7.7, 8.7, 9.3], "RPBE": [8.5, 9.3, 9.9], "range": [1.7, 1.4, 1.2], "range_without_RPBE": [0.9, 0.8, 0.6]}}}, "in_rev-vdW-DF2": {"apart": {"cyclo[C(CHCH2)CHCHCHCH]*": "C to 1 Rh (×7)", "cyclo[C(CHCH)CHCHCHCH]*": "C to 2 Rh; C to 1 Rh (×6)", "H*": "H to 2 Rh"}, "along_the_path": {"before": {"eV_against_the_top_on_the_structures_mesh": -0.64, "parting_C1–H3_Å": 1.1, "bonded": "C to 1 Rh (×7)"}, "top": {"eV_against_the_top_on_the_structures_mesh": 0.0, "parting_C1–H3_Å": 1.64, "bonded": "C to 2 Rh; H to 1 Rh; C to 1 Rh (×6)"}, "after": {"eV_against_the_top_on_the_structures_mesh": -0.51, "parting_C1–H3_Å": 2.72, "bonded": "C to 2 Rh; H to 2 Rh; C to 1 Rh (×6)"}}, "at_the_top": {"bonds_to_the_slab_Å": {"C1–Rh(s)": [2.02, 2.24], "H3–Rh(s)": [1.64], "C4–Rh(s)": [2.19], "C6–Rh(s)": [2.28], "C7–Rh(s)": [2.13], "C9–Rh(s)": [2.28], "C11–Rh(s)": [2.18], "C13–Rh(s)": [2.15]}, "own_bonds_Å": {"C1–C4": 1.43, "C4–C6": 1.46, "C6–C7": 1.45, "C7–C9": 1.46, "C9–C11": 1.43, "C6–C13": 1.48, "C11–C13": 1.48}, "bader_charge_e": -0.35, "bader_charges_e": {"C1": -0.2, "C4": -0.06, "C6": -0.06, "C7": -0.09, "C9": -0.08, "C11": -0.09, "C13": -0.1}, "work_function_eV": {"clean": 5.15, "with_it": 4.4}, "d_band_centre_of_the_bonded_atoms_when_clean_eV": -1.7, "largest_move_of_a_slab_atom_Å": 0.14, "wavenumbers_cm-1": "796i 108 113 174 264 294 332 373 411 432 507 530 572 600 680 740 748 763 779 802 853 863 891 955 970 1030 1072 1112 1195 1213 1253 1300 1321 1366 1417 1779 2952 3000 3037 3088 3092 3114", "structure_Å": "C1 0.00 0.00 1.29; H2 -1.02 0.11 1.68; H3 0.74 1.40 1.74; C4 0.63 -1.24 1.59; H5 -0.02 -2.05 1.97; C6 2.06 -1.49 1.69; C7 3.13 -0.60 2.09; H8 3.00 0.37 2.58; C9 4.35 -1.39 2.18; H10 5.25 -1.05 2.69; C11 4.04 -2.76 1.89; H12 4.60 -3.62 2.26; C13 2.61 -2.84 1.52; H14 2.01 -3.73 1.76; Rh(s) 0.43 -1.14 -0.59; Rh(s) 0.74 1.44 0.10; Rh(s) 2.94 -0.24 -0.01; Rh(s) 4.99 -2.01 0.08; Rh(s) 2.58 -2.84 -0.64"}}, "run_times": ["a search for a fragment's poses with the learned potential PET-MAD (86 atoms): 846 s on 16 vCPUs (Intel Xeon).", "a search for a step's saddles with the learned potential PET-MAD (86 atoms): 1,150 s on 16 vCPUs (Intel Xeon).", "rev-vdW-DF2 search for a saddle and its ends in our DFT code, with the learned potential PET-MAD choosing the steps, 2 runs (86 atoms): 863 to 1,814 s each on 16 vCPUs (AMD EPYC, Intel Xeon).", "rev-vdW-DF2 relaxation of a slab in our DFT code (72 atoms): 34 s on 16 vCPUs (AMD EPYC).", "rev-vdW-DF2 single point on a slab in our DFT code, with a search for lower electronic states, 3 runs (72 to 86 atoms): 25 to 880 s each on 16 vCPUs (AMD EPYC, Intel Xeon).", "r²SCAN+rVV10 single point on a slab in our DFT code, with a search for lower electronic states, 2 runs (72 to 86 atoms): 122 to 192 s each on 16 vCPUs (AMD EPYC).", "optB88-vdW single point on a slab in our DFT code, with a search for lower electronic states, 2 runs (72 to 86 atoms): 38 to 78 s each on 16 vCPUs (AMD EPYC).", "RPBE single point on a slab in our DFT code, with a search for lower electronic states, 2 runs (72 to 86 atoms): 29 to 42 s each on 16 vCPUs (AMD EPYC).", "searches for saddles and their ends with a learned potential, and not DFT (86 atoms): 7 s on one shared H100.", "rev-vdW-DF2 force constants of an adsorbate by finite differences in our DFT code, 3 runs (86 atoms): 587 to 1,060 s each on 16 vCPUs (AMD EPYC, Intel Xeon)."]}